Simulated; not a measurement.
{"formula": "HfSnGe2O7", "space_group": "C2", "property": "relaxed structure and formation energy", "method": {"name": "r²SCAN", "program": "dft", "known_error": "On oxides and halides in our tests, it missed measured formation enthalpies by 0.07 eV per atom and volumes by 1% on average. Its competing phases and elements may have used any of our builds. Put on one zero, their energies agreed within 0.13 meV per atom in nine of ten, but about one magnetic run in fifty ended in another state."}, "notes": ["A learned potential took the relaxation's first steps, and DFT finished it. No distortion of lower symmetry was looked for, except any that an order of spins or orbitals brings, so the crystal may be unstable against one.", "The values with spin–orbit coupling rest on a further run, with no atom moved. All the others leave it out.", "The hull is built from a list of measured and predicted phases of these elements, in the same method. Most of those were relaxed by a learned potential and then loosely by DFT, which in a few left the potential's cell as it was.", "In our tests the cohesive energies of 22 transition metals missed by 0.4 eV per atom on average, and a compound carries its elements' errors in proportion.", "A label such as O1 counts that element's sites, in the structure's order.", "The formation energy is relative to hcp Hf, grey Sn, diamond Ge and O₂ molecules.", "Our list of phases has no other structure of this formula, so none was compared.", "The gap in r²SCAN is typically 20 to 30% too narrow, by our tests."], "values": {"formation_energy_eV_per_atom": -2.211, "energy_above_hull_meV_per_atom": 90, "cohesive_energy_eV_per_atom": 5.6, "band_gap_eV": 3.3, "gap_is_direct": false, "least_direct_gap_eV": 3.36, "density_g_per_cm3": 6.18, "volume_Å3_per_atom": 13.54, "magnetic_order": "none", "formation_energy_with_spin_orbit_eV_per_atom": -2.206, "band_gap_with_spin_orbit_eV": 3.28, "least_direct_gap_with_spin_orbit_eV": 3.34, "dimensions_of_bonding": 3, "is_polar": true, "nearest_neighbours_Å": {"Ge–O": 1.75, "Hf–O": 2.04, "Sn–O": 2.23}, "neighbours": {"Hf": "6 O (2 at 2.04, 2 at 2.05 and 2 at 2.19 Å) [HfO₆ octahedron, angles 77 to 103°]", "Sn": "6 O (2 at 2.23, 2 at 2.55 and 2 at 2.71 Å, the nearest two 75° apart) [2 more O at 3.05 Å]", "Ge": "4 O (3 at 1.75 and 1 at 1.77 Å) [GeO₄ tetrahedron, angles 104 to 117°]", "O1": "2 Ge at 1.77 Å (141° apart)", "O2": "1 Ge at 1.75 Å, 1 Hf at 2.19 Å and 1 Sn at 2.23 Å", "O3 and O4": "1 Ge at 1.75 Å, 1 Hf at 2.04 to 2.05 Å (Ge–O–Hf 138 to 147°) and 1 Sn at 2.55 to 2.71 Å"}, "shortest_distances_of_other_pairs_Å": {"Ge–Ge": 3.34, "Sn–Ge": 3.41, "Hf–Sn": 3.47, "Hf–Ge": 3.49}, "lowest_mixture_of_other_formulas": [{"formula": "HfGeO4", "space_group": "I4_1/a", "share_of_atoms": 0.545, "formation_energy_eV_per_atom": -2.828, "structure_is_from": "the Materials Project"}, {"formula": "SnO2", "space_group": "P4_2/mnm", "share_of_atoms": 0.273, "formation_energy_eV_per_atom": -1.869, "structure_is_from": "the Materials Project"}, {"formula": "GeO2", "space_group": "P4_2/mnm", "share_of_atoms": 0.136, "formation_energy_eV_per_atom": -1.818, "structure_is_from": "the Materials Project"}, {"formula": "Ge", "share_of_atoms": 0.045}], "energy_above_that_mixture_meV_per_atom": 90}, "structure": {"cell": {"a": 7.192, "b": 8.66, "c": 4.863, "beta": 100.42}, "sites": [["Hf", "2a", 0, 0, 0], ["Sn", "2a", 0, 0.4011, 0], ["Ge", "4c", 0.2193, 0.6819, 0.4315], ["O", "2b", 0, 0.6144, 0.5], ["O", "4c", 0.1253, 0.1972, 0.2472], ["O", "4c", 0.1869, 0.8484, 0.2246], ["O", "4c", 0.1981, 0.0314, 0.7528]], "relaxed_in": "r²SCAN", "before_relaxation": {"source": "a calculated one from the Open Quantum Materials Database", "space_group": "C2", "cell": {"a": 7.112, "b": 8.622, "c": 4.863, "beta": 100.46}, "sites": [["Hf", "2a", 0, 0, 0], ["Sn", "2a", 0, 0.4085, 0], ["Ge", "4c", 0.2214, 0.6813, 0.4335], ["O", "2b", 0, 0.6073, 0.5], ["O", "4c", 0.1231, 0.197, 0.2437], ["O", "4c", 0.1876, 0.8485, 0.2245], ["O", "4c", 0.1991, 0.0267, 0.7504]]}}, "notes_on_the_results": {"notes": ["Through its 6 O, Hf shares edges with 3 Sn, and corners with 6 Ge. Through its 6 O, Sn shares edges with 3 Hf, and corners with 6 Ge. Through its 4 O, Ge shares corners with 3 Hf, 3 Sn and 1 Ge (Ge–O–Ge 141°).", "No moments survive from a start with parallel spins.", "The band gap is indirect, from a point near k = (0.44, 0.01, 0.28) to the zone-boundary point k = (0, 0, 0.5). The least direct gap lies at the zone-boundary point k = (0, 0, 0.5). Here k is in the reciprocal axes of the conventional cell."]}, "run_times": {"relaxation_and_ground_state": ["The learned potential PET-MAD, first guess at the structure, which DFT may not use (11 atoms): 9 s on 4 vCPUs (Intel Xeon).", "r²SCAN single point, 3 runs (11 atoms): from 7 s (48 k-points) to 34 s (288 k-points) on 4 vCPUs (AMD EPYC), summing to 59 s.", "r²SCAN relaxation (11 atoms, 64 k-points, 6 steps): 24 s on 4 vCPUs (AMD EPYC).", "r²SCAN single point with band energies (11 atoms, 75 k-points, bands at 132 k-points): 12 s on 16 vCPUs (AMD EPYC).", "r²SCAN single point with band energies, 2 runs (11 atoms, 75 k-points): 12 s (bands at 32 k-points) and 13 s (bands at 27 k-points) on 4 vCPUs (AMD EPYC).", "r²SCAN+SOC single point with band energies (11 atoms, 48 k-points, bands at 13 k-points): 12 s on 16 vCPUs (AMD EPYC).", "Together these used 14 vCPU-minutes."]}}